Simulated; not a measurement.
{"formula": "ScZnGa2", "space_group": "Cmcm", "property": "plasma frequency and Fermi velocity", "method": {"name": "r²SCAN", "program": "The DFT code and BoltzTraP2 26.3.1", "known_error": "In our tests on 28 metals, its plasma frequencies missed the measured ones by 13% in the median and were mostly too high, most of all in the magnets Fe and FeSn, at 1.7 and 2.6 times the measured."}, "notes": ["BoltzTraP2 interpolated the bands from 1777 irreducible k-points. The sums over the Fermi surface are at 300 K, without spin–orbit coupling. The plasma frequency is Drude's, unscreened. All electrons are taken to have one mean free path λ, which isn't calculated. Correlations that make electrons heavier are left out."], "values": {"plasma_frequency_eV": 4.4, "rms_fermi_velocity_1e5_m_per_s": 5.59, "resistivity_times_mean_free_path_1e-16_ohm_m2": 15.3, "lowest_plasma_frequency_eV": 4.1, "highest_plasma_frequency_eV": 4.92, "resistivity_times_mean_free_path_along_best_axis_1e-16_ohm_m2": 13.7, "resistivity_times_mean_free_path_along_worst_axis_1e-16_ohm_m2": 16.7}, "structure": {"cell": {"a": 4.071, "b": 10.359, "c": 6.467}, "sites": [["Sc", "4c", 0, 0.0741, 0.25], ["Zn", "4c", 0, 0.7896, 0.25], ["Ga", "8f", 0, 0.3816, 0.0512]], "relaxed_in": "r²SCAN", "starting_structure": "a calculated one from the Alexandria database"}, "ground_state": {"method": "r²SCAN", "program": "dft", "energy_above_hull_meV_per_atom": 69, "magnetic_order": "none"}, "notes_on_the_results": {"notes": ["The plasma frequency is 4.92 eV along b, 4.15 along a and 4.10 along c, with a root mean square of 4.40. On their own k-mesh, these sums have 0.40 states per eV and atom at the Fermi level.", "The resistivity times λ is 13.7 × 10⁻¹⁶ Ω m² along b, 15.9 along c and 16.7 along a, with a harmonic mean of 15.3.", "The remaining notes are on the crystal's structure and ground state.", "The crystal lies 69 meV per atom above another structure of this formula, one from OQMD in space group P4/mmm."]}, "run_times": {"this_property": ["r²SCAN single point with band energies (8 atoms, 320 k-points, bands at 108 k-points): 23 s on 4 vCPUs (Intel Xeon).", "r²SCAN single point with band energies, 6 runs (8 atoms, 320 k-points): from 5 s (bands at 261 k-points) to 26 s (bands at 1,777 k-points) on 16 vCPUs, summing to 93 s.", "BoltzTraP2, band interpolation and Boltzmann transport, 4 runs (8 atoms, 5 bands): from 5 s (108 irreducible k-points) to 21 s (1,777 irreducible k-points) on 4 vCPUs (AMD EPYC), summing to 39 s.", "Together these used 29 vCPU-minutes."]}}